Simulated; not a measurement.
{"formula": "SbAs", "space_group": "R3m", "property": "cell", "units": {"volume": "Å³ per atom", "a": "Å", "c": "Å"}, "notes": ["A calculated cell leaves out zero-point and thermal expansion, unless its method names them.", "SbAs is usually described with Sb and As sharing the one site of arsenic's structure. This is an ordered model of it, in R3m.", "A method without structure_from relaxed the crystal itself. Its time sums all of its runs on this crystal, with any search of magnetic orders. A method with structure_from starts from that ground state, whose runs its time leaves out, and so does one with relaxed_again_from, which then relaxes the crystal by its own method. Runs on elements and free atoms, which many crystals share, are mostly left out too. Machines differ, so like runs' times can differ severalfold. K-points are counted before symmetry."], "calculated": {"the local density approximation": [{"method": "LDA", "program": "our DFT code", "values": {"volume": 24.47, "a": 4.03, "c": 10.436}, "vCPU_hours": 0.13, "longest_run": "Our DFT code, LDA relaxation (2 atoms, 2,000 k-points, 8 steps): 28 s on 4 vCPUs (Intel Xeon)"}], "GGAs": [{"method": "AM05", "program": "VASP 6.6.1", "values": {"volume": 25.11, "a": 4.052, "c": 10.592}}, {"method": "BLYP", "program": "our DFT code", "caution": "Some of these results are doubtful; see the notes after them.", "values": {"volume": 72.66, "a": 3.983, "c": 31.74}, "vCPU_hours": 0.13, "longest_run": "Our DFT code, BLYP relaxation, unconverged (2 atoms, 7×7×7 k-mesh, 30 steps): 35 s on 4 vCPUs (Intel Xeon)", "notes_on_the_results": {"notes": ["Its relaxation moved far from the starting structure, so its bonding may differ from the real crystal's."]}}, {"method": "PBE", "program": "VASP 6.6.1", "values": {"volume": 26.83, "a": 4.103, "c": 11.043}}, {"method": "PBE", "program": "our DFT code", "values": {"volume": 26.73, "a": 4.109, "c": 10.972}, "vCPU_hours": 0.091, "longest_run": "Our DFT code, PBE single point with band energies (2 atoms, 432 k-points, bands at 1,488 k-points): 11 s on 4 vCPUs (AMD EPYC)"}, {"method": "PBEsol", "program": "our DFT code", "values": {"volume": 25.05, "a": 4.061, "c": 10.523}, "vCPU_hours": 0.093, "longest_run": "Our DFT code, PBEsol single point with band energies (2 atoms, 432 k-points, bands at 1,488 k-points): 13 s on 4 vCPUs (AMD EPYC)"}, {"method": "PBEsol", "program": "VASP 6.6.1", "values": {"volume": 25.04, "a": 4.056, "c": 10.547}}, {"method": "revPBE", "program": "our DFT code", "values": {"volume": 27.84, "a": 4.112, "c": 11.408}, "vCPU_hours": 0.12, "longest_run": "Our DFT code, revPBE relaxation (2 atoms, 3,584 k-points, 7 steps): 18 s on 4 vCPUs (AMD EPYC)"}, {"method": "RPBE", "program": "our DFT code", "values": {"volume": 28.41, "a": 4.111, "c": 11.646}, "vCPU_hours": 0.13, "longest_run": "Our DFT code, RPBE relaxation (2 atoms, 3,584 k-points, 7 steps): 19 s on 4 vCPUs (AMD EPYC)"}], "GGAs with dispersion forces": [{"method": "BEEF-vdW", "program": "VASP 6.6.1", "values": {"volume": 29.26, "a": 4.089, "c": 12.129}}, {"method": "optB86b-vdW", "program": "VASP 6.6.1", "values": {"volume": 26.06, "a": 4.082, "c": 10.835}}, {"method": "optB88-vdW", "program": "VASP 6.6.1", "values": {"volume": 27.11, "a": 4.104, "c": 11.152}}, {"method": "PBE+D3", "program": "our DFT code", "values": {"volume": 25.05, "a": 4.063, "c": 10.513}, "vCPU_hours": 0.1, "longest_run": "Our DFT code, PBE+D3 single point with band energies (2 atoms, 432 k-points, bands at 1,488 k-points): 13 s on 4 vCPUs (AMD EPYC)"}, {"method": "rev-vdW-DF2", "program": "VASP 6.6.1", "values": {"volume": 26.33, "a": 4.09, "c": 10.906}}, {"method": "revPBE+D3", "program": "our DFT code", "values": {"volume": 24.16, "a": 4.03, "c": 10.308}, "vCPU_hours": 0.13, "longest_run": "Our DFT code, revPBE+D3 relaxation (2 atoms, 17×17×17 k-mesh, 7 steps): 21 s on 4 vCPUs (AMD EPYC)"}, {"method": "rVV10", "program": "VASP 6.6.1", "values": {"volume": 28.02, "a": 4.141, "c": 11.322}}, {"method": "vdW-DF-cx", "program": "VASP 6.6.1", "values": {"volume": 25.36, "a": 4.064, "c": 10.642}}, {"method": "vdW-DF2", "program": "VASP 6.6.1", "values": {"volume": 32.95, "a": 4.163, "c": 13.174}}, {"method": "vdW-DF3-opt2", "program": "VASP 6.6.1", "values": {"volume": 26.18, "a": 4.086, "c": 10.865}}], "meta-GGAs": [{"method": "LAK", "program": "VASP 6.6.1", "caution": "Some of these results are doubtful; see the notes after them.", "values": {"volume": 34.25, "a": 3.965, "c": 15.089}, "notes_on_the_results": {"notes": ["Its relaxation moved far from the starting structure, so its bonding may differ from the real crystal's."]}}, {"method": "MS2", "program": "VASP 6.6.1", "values": {"volume": 25.06, "a": 4.053, "c": 10.566}}, {"method": "OFR2", "program": "VASP 6.6.1", "values": {"volume": 25.33, "a": 4.047, "c": 10.716}}, {"method": "r²SCAN", "program": "our DFT code", "values": {"volume": 26.72, "a": 4.06, "c": 11.23}, "vCPU_hours": 0.18, "longest_run": "Our DFT code, r²SCAN single point with density of states (2 atoms, 14×14×14 k-mesh): 25 s on 4 vCPUs (Intel Xeon)"}, {"method": "r²SCAN", "program": "VASP 6.6.1", "values": {"volume": 26.68, "a": 4.065, "c": 11.19}}, {"method": "r²SCAN", "program": "ABINIT 10.8.3", "values": {"volume": 26.66, "a": 4.064, "c": 11.187}}, {"method": "r²SCAN+D3", "program": "our DFT code", "values": {"volume": 25.67, "a": 4.048, "c": 10.853}, "vCPU_hours": 0.13, "longest_run": "Our DFT code, r²SCAN+D3 relaxation (2 atoms, 16×16×16 k-mesh, 7 steps): 23 s on 4 vCPUs (AMD EPYC)"}, {"method": "r²SCAN+D4", "program": "our DFT code", "values": {"volume": 25.93, "a": 4.053, "c": 10.937}, "vCPU_hours": 0.13, "longest_run": "Our DFT code, r²SCAN+D4 relaxation (2 atoms, 16×16×16 k-mesh, 6 steps): 19 s on 4 vCPUs (AMD EPYC)"}, {"method": "r²SCAN+rVV10", "program": "our DFT code", "values": {"volume": 25.86, "a": 4.056, "c": 10.891}, "vCPU_hours": 0.18, "longest_run": "Our DFT code, r²SCAN+rVV10 single point with band energies (2 atoms, 1,024 k-points, bands at 56 k-points): 16 s on 4 vCPUs (Intel Xeon)"}, {"method": "r²SCAN-L", "program": "VASP 6.6.1", "values": {"volume": 27.91, "a": 4.042, "c": 11.837}}, {"method": "SCAN", "program": "VASP 6.6.1", "values": {"volume": 25.33, "a": 4.07, "c": 10.597}}], "hybrid functionals": [{"method": "B3LYP", "program": "our DFT code", "caution": "Some of these results are doubtful; see the notes after them.", "values": {"volume": 62.75, "a": 3.921, "c": 28.273}, "vCPU_hours": 3.7, "longest_run": "Our DFT code, B3LYP relaxation, unconverged (2 atoms, 800 k-points, 40 steps): 7.5 min on 16 vCPUs (AMD EPYC)", "notes_on_the_results": {"notes": ["Its relaxation moved far from the starting structure, so its bonding may differ from the real crystal's."]}}, {"method": "HSE06", "program": "our DFT code", "values": {"volume": 26.17, "a": 4.041, "c": 11.103}, "vCPU_hours": 2.0, "longest_run": "Our DFT code, HSE06 relaxation (2 atoms, 800 k-points, 6 steps): 6.9 min on 16 vCPUs (Intel Xeon)"}, {"method": "HSE06", "program": "VASP 6.6.1", "values": {"volume": 25.86, "a": 4.07, "c": 10.815}}, {"method": "HSE06+D3", "program": "our DFT code", "values": {"volume": 24.09, "a": 3.998, "c": 10.441}, "vCPU_hours": 1.9, "longest_run": "Our DFT code, HSE06+D3 relaxation (2 atoms, 1,024 k-points, 8 steps): 6.4 min on 16 vCPUs (AMD EPYC)"}, {"method": "HSEsol", "program": "our DFT code", "values": {"volume": 25.13, "a": 4.017, "c": 10.788}, "vCPU_hours": 2.4, "longest_run": "Our DFT code, HSEsol relaxation (2 atoms, 800 k-points, 8 steps): 8.6 min on 16 vCPUs (Intel Xeon)"}, {"method": "PBE0", "program": "our DFT code", "values": {"volume": 26.43, "a": 4.029, "c": 11.279}, "vCPU_hours": 2.1, "longest_run": "Our DFT code, PBE0 relaxation (2 atoms, 800 k-points, 6 steps): 7.2 min on 16 vCPUs (Intel Xeon)"}, {"method": "r²SCAN0", "program": "our DFT code", "values": {"volume": 26.81, "a": 4.002, "c": 11.599}, "vCPU_hours": 1.4, "longest_run": "Our DFT code, r²SCAN0 relaxation (2 atoms, 800 k-points, 8 steps): 4.9 min on 16 vCPUs (AMD EPYC)"}, {"method": "r²SCANh", "program": "our DFT code", "values": {"volume": 26.67, "a": 4.037, "c": 11.341}, "vCPU_hours": 1.8, "longest_run": "Our DFT code, r²SCANh relaxation (2 atoms, 800 k-points, 7 steps): 6.0 min on 16 vCPUs (AMD EPYC)"}]}, "notes_on_the_results": {"notes": ["The starting structure is a guess, made by ordering Sb and As on the sites of arsenic's structure, in the cell of an entry of the Crystallography Open Database, with 2 atoms in the primitive cell."]}}